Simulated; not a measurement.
{"step": "SiH2I2* → SiHI2* + H*", "face": "IrSi(011)", "about": "Part of a network of reactions for the thermal atomic layer deposition of IrSi on itself. The slab was cut from the crystal at rev-vdW-DF2's lattice (a = 5.556, b = 3.295, c = 6.265 Å), and is 7.4 Å thick, with its lowest 50% of atoms held and Si outermost. In rev-vdW-DF2 it had the lowest surface energy, by only 1 to 3%, of 38 endings of 9 low-index faces that aren't polar, each in its smallest cell, at chemical potentials midway between those of the film's equilibria with its two neighbouring solids. In rev-vdW-DF2's tests of this slab with Cl, CO and an adatom, a finer k-mesh than the energies' moved an energy of adsorption by up to 0.03 eV (1.6%), and more held layers by 0.07 eV (4.1%), where the percentages are of those energies' mean size.", "method": "Plane-wave PAW DFT in our DFT code. rev-vdW-DF2 made the structures and vibrations, from starts that learned potentials proposed, and r²SCAN+rVV10, optB88-vdW and RPBE are single points on those structures. optB88-vdW is close kin to rev-vdW-DF2, so their agreement shows little, and RPBE has no dispersion, so it binds large fragments too weakly. A star marks what is adsorbed. Each fragment is alone in its cell on a clean face, where a film that grows is crowded and rough. Energies are electronic, with no zero-point energy unless they say so. The slab is Ir48Si48, with its lowest 48 atoms held, in a cell of 1.57 nm² by 25 Å, with a dipole correction. Its k-mesh is 2×2 shifted for structures and 2×2 shifted for energies, which are extrapolated from a Gaussian smearing of 0.2 eV. Each energy had a search for lower electronic states. rev-vdW-DF2's also tested for a magnet, and the other methods have spin only where it found one. Wavenumbers are with the slab held still, so by the reduced mass the stretch of a bond to one of its atoms is too low, by up to about half where that atom is much the lighter. Reactants and products are each at their lowest found, and apart, from runs that aren't among those timed here. For a metal complex that any cycle doses, a whole silane, H2, O2, O3 and N2O, that is only among the forms in which it lands from the gas. Free molecules and solids were relaxed in rev-vdW-DF2 too, in cells and meshes of their own, and each method has one cutoff for them and the slab. Atoms count as bonded within 1.22 times the sum of their covalent radii plus 0.1 Å, and hollows of different stacking aren't told apart.", "search": "The learned potential PET-MAD began 18 scans and 40 guesses with the bonds half made, and refined the lowest, which it also tried at 24 other places. Another learned potential climbed from 32 copies of the lowest tops. DFT tried 3 of the lowest paths, and a lower one may exist. Moves between sites and conformers are taken to be faster than the step. One calculator jumped between all these structures, which is the likely cause of any warning on its trajectory's energy.", "known_errors": ["Against 15 barriers of small molecules on Ru, Rh, Ir and NiAl, derived from measurements (three are those of functionals that match molecular beams, one of them RPBE), the mean absolute error was 0.41 eV (46% of the mean size) in rev-vdW-DF2, 0.50 (55%) in r²SCAN+rVV10, 0.35 (39%) in optB88-vdW and 0.16 (18%) in RPBE. On average rev-vdW-DF2 put the 7 from the gas 0.56 eV (77%) too low, the 5 splittings on the surface 0.29 eV (31%) too low and the 3 recombinations 0.28 eV (22%) too high. In rev-vdW-DF2, 29 differences between them of over 0.2 eV (0.87 on average) were 58% off, and 86% had the right sign. So rev-vdW-DF2 missed our pass mark (0.2 eV and 25%, with differences under 50% off and 85% right in sign). RPBE met it. Trends between faces are barely tested. No measured case had a halogen, a precursor or a large ligand, or was on Mo or a silicide.", "A random 162 steps were searched again on PET-MAD alone, about three times as hard and from another seed. In rev-vdW-DF2 its top was over 0.1 eV lower (about 14% of a typical barrier) in 24, and that much higher in 11. Only 10 of the lower ones were converged saddles that lead to the products, and those were at most 0.5 eV lower.", "As a test of the program alone, VASP made r²SCAN+rVV10 single points on the same structures for 1099 steps of smaller fragments without spin. Its barriers differed from our DFT code's by a mean 0.004 eV (0.6% of their mean size), and by at most 0.03."], "outcome": "The top is a saddle that was converged on DFT's forces, with a negative curvature along its mode. DFT relaxations from its two sides gave the structures before and after it. Those could stop at 0.05 eV/Å, so either may be a shelf and no true minimum.", "top_above_the_reactants_eV": {"rev-vdW-DF2": 0.02, "r²SCAN+rVV10": 0.02, "optB88-vdW": 0.07, "RPBE": 0.0, "range": "0.07 eV, of values near zero (0.05 eV without RPBE)"}, "top_above_the_free_molecule_eV": {"rev-vdW-DF2": -0.73, "r²SCAN+rVV10": -0.83, "optB88-vdW": -0.72, "RPBE": 0.25, "range": "1.08 eV, 171% of their mean size (0.11 eV without RPBE)", "signs": "differ, but only by RPBE's"}, "reaction_energy_eV": {"rev-vdW-DF2": -1.74, "r²SCAN+rVV10": -2.06, "optB88-vdW": -1.51, "RPBE": -1.57, "range": "0.55 eV, 32% of their mean size (0.55 eV without RPBE)", "signs": "agree"}, "rates": {"about": "By transition-state theory, at kT/h over the highest in free energy of the top and the two sides, with no tunnelling, diffusion or count of equivalent paths. Where two fragments meet, a constant is per site, and is to be multiplied by both coverages. The adsorbate's atoms vibrate harmonically on a rigid slab, with imaginary modes and those under 50 cm⁻¹ raised to that, which understates the entropy of what is loosely bound.", "°C": [200, 300, 400], "forward": {"rev-vdW-DF2_zero_point_change_to_the_top_eV": -0.02, "rev-vdW-DF2_prefactor_over_the_top_at_300_°C_per_s": "2.1e+12", "log10_rate_constant_per_s": {"rev-vdW-DF2": [12.3, 12.3, 12.3], "r²SCAN+rVV10": [12.3, 12.3, 12.3], "optB88-vdW": [11.7, 11.8, 11.9], "RPBE": [12.5, 12.5, 12.4], "range": [0.8, 0.7, 0.5], "range_without_RPBE": [0.6, 0.5, 0.4]}}, "backward": {"rev-vdW-DF2_zero_point_change_to_the_top_eV": 0.0, "rev-vdW-DF2_prefactor_over_the_top_at_300_°C_per_s": "9.5e+12", "log10_rate_constant_per_s": {"rev-vdW-DF2": [-5.9, -2.6, -0.2], "r²SCAN+rVV10": [-9.2, -5.3, -2.6], "optB88-vdW": [-3.9, -1.0, 1.1], "RPBE": [-3.8, -0.9, 1.2], "range": [5.4, 4.4, 3.8], "range_without_RPBE": [5.3, 4.3, 3.7]}}, "from_the_gas": {"about": "Of an ideal gas that is trapped at every collision, and then either leaves or takes this step, on 15 sites a nm².", "collisions_per_site_and_s_at_10_Pa": [4800.0, 4400.0, 4000.0], "log10_chance_per_collision": {"rev-vdW-DF2": [0.0, 0.0, 0.0], "r²SCAN+rVV10": [0.0, 0.0, 0.0], "optB88-vdW": [0.0, 0.0, 0.0], "RPBE": [-7.3, -6.8, -6.3], "range": [7.3, 6.8, 6.3], "range_without_RPBE": [0.0, 0.0, 0.0]}}}, "in_rev-vdW-DF2": {"apart": {"SiH2I2*": "I to 1 Si", "H*": "H to 1 Ir", "SiHI2*": "Si to 2 Ir; H to 1 Ir; I to 1 Si"}, "along_the_path": {"before": {"eV_against_the_top_on_the_structures_mesh": -0.02, "parting_Si2–H4_Å": 1.54, "bonded": "I to 1 Si"}, "top": {"eV_against_the_top_on_the_structures_mesh": 0.0, "parting_Si2–H4_Å": 1.57, "bonded": "I to 1 Si; H to 1 Ir"}, "after": {"eV_against_the_top_on_the_structures_mesh": -0.95, "parting_Si2–H4_Å": 2.32, "bonded": "I to 1 Si (×2); Si to 1 Ir and 1 Si; H to 2 Ir"}}, "at_the_top": {"bonds_to_the_slab_Å": {"I1–Si(s)": [3.05], "H4–Ir(s)": [1.88]}, "own_bonds_Å": {"I1–Si2": 2.5, "Si2–H3": 1.5, "Si2–H4": 1.57, "Si2–I5": 2.48}, "bader_charge_e": 0.09, "bader_charges_e": {"I1": -0.4, "Si2": 2.03, "H3": -0.61, "H4": -0.5, "I5": -0.43}, "work_function_eV": {"clean": 4.95, "with_it": 4.48}, "d_band_centre_of_the_bonded_atoms_when_clean_eV": -2.14, "largest_move_of_a_slab_atom_Å": 0.11, "wavenumbers_cm-1": "65i 16 23 28 51 65 91 285 343 432 566 674 992 1515 2126", "structure_Å": "I1 0.00 0.00 3.06; Si2 -0.95 2.26 2.59; H3 -2.03 2.45 3.61; H4 -1.55 2.42 1.14; I5 0.78 3.97 3.09; Si(s) 0.10 0.03 0.02; Ir(s) -0.64 2.30 -0.50"}}, "notes": ["SiH2I2* is taken as it lands from the gas, with no full bond from its Si to the slab. A form with one may be much lower, and may be the one in which it lands on another face.", "In RPBE the reactant lies above the free molecule at this structure, so that method's rates here mean little."], "doubts": ["Some of these results are doubtful; see the notes after them."], "notes_on_the_results": {"doubts": ["On PET-MAD the molecule broke as it landed in 29 of 112 tries, so it probably also has a faster way to split than this one."]}, "run_times": ["a search for a fragment's poses with the learned potential PET-MAD (101 atoms): 644 s on 16 vCPUs (AMD EPYC).", "a search for a step's saddles with the learned potential PET-MAD (101 atoms): 825 s on 16 vCPUs (AMD EPYC).", "rev-vdW-DF2 search for a saddle and its ends in our DFT code, with the learned potential PET-MAD choosing the steps, 2 runs (101 atoms): 483 to 3,070 s each on 16 vCPUs (AMD EPYC, Intel Xeon).", "rev-vdW-DF2 relaxation of a slab in our DFT code (96 atoms): 55 s on 16 vCPUs (AMD EPYC).", "rev-vdW-DF2 single point on a slab in our DFT code, with a search for lower electronic states, 3 runs (96 to 101 atoms): 29 to 1,039 s each on 16 vCPUs (AMD EPYC, Intel Xeon).", "r²SCAN+rVV10 single point on a slab in our DFT code, with a search for lower electronic states, 2 runs (96 to 101 atoms): 116 to 491 s each on 16 vCPUs (AMD EPYC, Intel Xeon).", "optB88-vdW single point on a slab in our DFT code, with a search for lower electronic states, 2 runs (96 to 101 atoms): 31 to 75 s each on 16 vCPUs (AMD EPYC, Intel Xeon).", "RPBE single point on a slab in our DFT code, with a search for lower electronic states, 2 runs (96 to 101 atoms): 21 to 31 s each on 16 vCPUs (AMD EPYC).", "searches for saddles and their ends with a learned potential, and not DFT (101 atoms): 19 s on one shared H100.", "rev-vdW-DF2 force constants of an adsorbate by finite differences in our DFT code (101 atoms): 660 s on 16 vCPUs (Intel Xeon)."]}